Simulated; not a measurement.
{"formula": "TaCrPd6", "space_group": "P4/mmm", "property": "plasma frequency and Fermi velocity", "method": {"name": "r²SCAN", "program": "The DFT code and BoltzTraP2 26.3.1", "known_error": "In our tests on 28 metals, its plasma frequencies missed the measured ones by 13% in the median and were mostly too high, most of all in the magnets Fe and FeSn, at 1.7 and 2.6 times the measured."}, "notes": ["BoltzTraP2 interpolated the bands from 588 irreducible k-points. The sums over the Fermi surface are at 300 K, without spin–orbit coupling. The plasma frequency is Drude's, unscreened. All electrons are taken to have one mean free path λ, which isn't calculated. Correlations that make electrons heavier are left out.", "These are the figures of the magnetic order that is given, and can change much with that order.", "The remaining notes are on the crystal's structure and ground state.", "r²SCAN can give a metal moments that are too large, or that the real one lacks, and can choose the wrong order."], "values": {"plasma_frequency_eV": 3.03, "rms_fermi_velocity_1e5_m_per_s": 3.81, "resistivity_times_mean_free_path_1e-16_ohm_m2": 23.2, "lowest_plasma_frequency_eV": 1.9, "highest_plasma_frequency_eV": 3.46, "resistivity_times_mean_free_path_along_best_axis_1e-16_ohm_m2": 17.2, "resistivity_times_mean_free_path_along_worst_axis_1e-16_ohm_m2": 76.1}, "structure": {"cell": {"a": 3.924, "c": 7.824}, "sites": [["Ta", "1a", 0, 0, 0], ["Cr", "1b", 0, 0, 0.5], ["Pd", "1c", 0.5, 0.5, 0], ["Pd", "1d", 0.5, 0.5, 0.5], ["Pd", "4i", 0, 0.5, 0.2437]], "relaxed_in": "r²SCAN", "starting_structure": "a calculated one from the Alexandria database"}, "ground_state": {"method": "r²SCAN", "program": "dft", "energy_above_hull_meV_per_atom": 0, "magnetic_order": "antiferromagnetic"}, "notes_on_the_results": {"notes": ["The plasma frequency is 3.46 eV in the ab plane and 1.90 along c, with a root mean square of 3.03. On their own k-mesh, these sums have 0.37 states per eV and atom at the Fermi level.", "The resistivity times λ is 17.2 × 10⁻¹⁶ Ω m² in the ab plane and 76.1 along c, with a harmonic mean of 23.2."]}, "run_times": {"this_property": ["r²SCAN single point with band energies, 11 runs (16 atoms, 392 k-points, spin-polarised): from 29 s (bands at 44 k-points) to 83 s (bands at 294 k-points) on 16 vCPUs (AMD EPYC), summing to 9.8 min.", "BoltzTraP2, band interpolation and Boltzmann transport, 4 runs (16 atoms, 24 bands): from 11 s (225 irreducible k-points) to 17 s (588 irreducible k-points) on 4 vCPUs (Intel Xeon), summing to 57 s.", "Together these used 2.7 vCPU-hours."]}}